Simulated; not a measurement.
{"formula": "Hg2P2Se6", "space_group": "C2/c", "property": "one free layer's structure and bands, and the energy to peel it off the crystal", "method": {"name": "r²SCAN+rVV10, with HSE06 for the gap that is marked so", "program": "dft", "known_error": "In our tests its exfoliation energies lay within the wide scatter of measurements for three crystals and 35% under the one measurement for a fourth, the gaps of 11 monolayers were on average a fifth narrower than tunnelling spectra give on a substrate (which itself narrows them), and the ionisation energies of three dichalcogenides were within 0.15 eV of the usual values on a substrate, so that with the narrow gaps their affinities came out 0.4 to 0.6 eV too large, while wide-gap BN's ionisation energy was 1.5 eV too small. Those tests were all without HSE06."}, "notes": ["Here k is in the reciprocal vectors of the layer's cell.", "The layer's other figures leave out spin–orbit coupling.", "The shortest contact between the crystal's layers is Se–Se.", "The layer was relaxed with about 14 Å of vacuum between its images, keeping its symmetry, and wasn't tested for distortions or unstable vibrations. Its cell is converged to about 0.3% by its stress, with any steps made between relaxations in fixed cells.", "The space group and the ground state are the bulk crystal's, as are the sizes of the errors in the later notes, though their warnings about the method hold for the layer too.", "The remaining notes are on the crystal's structure and ground state.", "The gap in r²SCAN+rVV10 is typically 20 to 30% too narrow, by our tests."], "caution": "Some of these results are doubtful; see the notes after them.", "values": {"exfoliation_energy_meV_per_Å2": 17.1, "exfoliation_energy_meV_per_atom": 64, "layer_band_gap_eV": 1.77, "layer_gap_is_direct": null, "layer_least_direct_gap_eV": 1.83, "layer_least_direct_gap_at": "Γ", "layer_band_gap_hse06_eV": 2.28, "layer_band_gap_with_spin_orbit_eV": 1.77, "layer_ionisation_energy_eV": 5.95, "layer_electron_affinity_eV": 4.18, "layer_magnetic_order": "none", "layer_thickness_between_outermost_nuclei_Å": 4.23, "layer_strain_when_freed_percent": {"least": -2.2, "greatest": 4.8}, "layer_spacing_in_the_crystal_Å": 6.77, "shortest_contact_between_layers_Å": 3.74}, "structure": {"free_layer": {"layer_group_in_its_standard_setting": "p-1", "cell": {"a": 6.752, "b": 6.457, "gamma": 117.84}, "columns": ["element", "x", "y", "height_Å"], "atoms": [["Hg", 0.2805, 0.1521, -0.288], ["Hg", 0.7195, 0.8479, 0.288], ["P", 0.9979, 0.5236, -1.141], ["P", 0.0022, 0.4764, 1.141], ["Se", 0.9781, 0.2196, -2.117], ["Se", 0.313, 0.8357, -1.683], ["Se", 0.6958, 0.5621, -1.594], ["Se", 0.3042, 0.4379, 1.594], ["Se", 0.687, 0.1643, 1.683], ["Se", 0.0219, 0.7804, 2.117]], "relaxed_in": "r²SCAN+rVV10"}, "bulk_crystal": {"cell": {"a": 6.572, "b": 11.445, "c": 13.691, "beta": 98.28}, "sites": [["Hg", "8f", 0.1765, 0.0918, 0.4393], ["P", "8f", 0.206, 0.2339, 0.9168], ["Se", "8f", 0.1188, 0.4186, 0.1227], ["Se", "8f", 0.1279, 0.1996, 0.6124], ["Se", "8f", 0.2142, 0.1096, 0.1583]], "relaxed_in": "r²SCAN+rVV10", "starting_structure": "a measured one from the Crystallography Open Database"}}, "ground_state": {"method": "r²SCAN+rVV10", "program": "dft", "energy_above_hull_meV_per_atom": 0, "magnetic_order": "none"}, "notes_on_the_results": {"notes": ["The layer changes its shape when it's freed, with atoms moving by up to 0.6 Å.", "The layer's gap comes out indirect, with its valence top at a point near k = (0.26, −0.58) and its conduction bottom at Γ, but by under 0.1 eV, too little for the method to settle.", "In HSE06, by the DFT code, at the same positions and without spin–orbit coupling, the layer's gap is 2.28 eV, direct or nearly so. The crystal's gap in HSE06 is 1.90 eV.", "In the DFT code's r²SCAN+rVV10, the layer's gap is 1.77 eV with spin–orbit coupling and 1.77 eV without."]}, "run_times": {"this_property": ["r²SCAN+rVV10 single point, 6 runs: from 15 s (10 atoms, 16 k-points, cell with vacuum) to 35 s (20 atoms, 32 k-points) on 4 vCPUs (AMD EPYC), summing to 2.1 min.", "r²SCAN+rVV10 single point, 2 runs (20 atoms, 32 k-points): 10 to 15 s each on 16 vCPUs (AMD EPYC).", "r²SCAN+rVV10 relaxation in a fixed cell, 8 runs (10 atoms, 16 k-points, cell with vacuum): from 8 s to 17 s (both of those: 7 steps) on 16 vCPUs (AMD EPYC), summing to 91 s.", "r²SCAN+rVV10 single point with band energies, 6 runs (10 atoms, 16 k-points, cell with vacuum): from 14 s (bands at 34 k-points) to 24 s (bands at 76 k-points) on 16 vCPUs, summing to 1.9 min.", "HSE06 single point with band energies, 2 runs: 26 s (10 atoms, 16 k-points, bands at 6 k-points, cell with vacuum) and 35 s (20 atoms, 30 k-points, bands at 4 k-points) on 32 vCPUs (AMD EPYC).", "r²SCAN+rVV10+SOC single point with band energies (10 atoms, 9 k-points, bands at 16 k-points, cell with vacuum): 17 s on 16 vCPUs (AMD EPYC).", "Together these used 1.8 vCPU-hours."]}}